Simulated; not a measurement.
{"fragment": "Ir(C2H4)2Cp", "formula": "IrC9H13", "covered_by": "(Cp)*, 3 in the cell, or 1.9 a nm²", "abbreviations": {"Cp": "cyclopentadienyl, C5H5"}, "face": "Ir(111)", "about": "Part of a network of reactions for the thermal atomic layer deposition of Ir on itself. The slab was cut from the crystal at rev-vdW-DF2's lattice (a = 3.859 Å), and is 11.1 Å thick, with its lowest 67% of atoms held. In rev-vdW-DF2's tests of this slab with Cl, CO and an adatom, a finer k-mesh than the energies' moved an energy of adsorption by up to 0.02 eV (1.0%), a wider cell (where the site was the same) by 0.05 eV (2.3%), and more held layers by 0.06 eV (2.9%), where the percentages are of those energies' mean size.", "method": "Plane-wave PAW DFT in our DFT code. rev-vdW-DF2 made the structures and vibrations, from starts that learned potentials proposed, and r²SCAN+rVV10, optB88-vdW and RPBE are single points on those structures. optB88-vdW is close kin to rev-vdW-DF2, so their agreement shows little. RPBE has no dispersion, so it binds large fragments too weakly, to the slab and to each other. A star marks what is adsorbed. Energies are electronic, with no zero-point energy unless they say so. PET-MAD ran with D3 dispersion. The slab is Ir150, with its lowest 100 atoms held, in a cell of 1.61 nm² by 32.5 Å, with a dipole correction. Its k-mesh is 2×2 shifted for structures and 3×3 shifted for energies, which are extrapolated from a Gaussian smearing of 0.2 eV. Each energy had a search for lower electronic states. rev-vdW-DF2's also tested for a magnet, and the other methods have spin only where it found one. In a bond or a structure the slab's atoms are marked (s) and the layer's (l), and z is from the slab's highest atom under the layer alone. Atoms count as bonded within 1.22 times the sum of their covalent radii plus 0.1 Å, and hollows of different stacking aren't told apart. Wavenumbers are with the slab held still, so by the reduced mass the stretch of a bond to one of its atoms is too low, by up to about half where that atom is much the lighter. The layer is held still too, so the stretch of a heavy atom's bond to one of its light atoms can be several times too low. The layer's copies are spectators, and whatever the equation names is added to them. Every structure has that same count, which stay whole on the slab but are arranged anew, and its energy is taken against the layer alone, as its own search arranged it, which needn't be the lowest way. What is added can squeeze the spectators into the rest of a small cell, which can cost more than on a wide face at this coverage. Only a metal atom that is added, bare or in a complex, may bond to spectators, and not if one of its ligands is their like. Any other bond to one counts as another species, and so as another step. Whether such a layer would form, or last at a process's temperature, isn't tested here.", "the_layer_alone_in_rev-vdW-DF2": {"copies_by_their_bonds": {"C to 1 Ir (×5)": 3}}, "known_errors": ["Against 9 binding energies of H, O and small molecules on Ru, Rh and Ir, derived from measurements, the mean absolute error was 0.33 eV (29% of the mean size) in rev-vdW-DF2, 0.49 (43%) in r²SCAN+rVV10, 0.33 (29%) in optB88-vdW and 0.29 (25%) in RPBE. In rev-vdW-DF2, all of them were too strong. RPBE's error is mostly that of NH₃ and two alkanes, which it binds too weakly or not at all. In rev-vdW-DF2, 7 differences between them of over 0.2 eV (0.61 on average) were 25% off, and 100% had the right sign. So rev-vdW-DF2 missed our pass mark (0.2 eV and 25%, with differences under 50% off and 85% right in sign). Trends between faces are barely tested. No measured case had a halogen, a precursor or a large ligand, or was on Mo or a compound.", "In all 26 whole reactions that were checked against tabulated enthalpies (of metal halides, carbonyls and RuO₄), all four methods put the way from the gaseous precursor to the film too far uphill, by a mean 1.6 to 1.9 eV a molecule (47% to 57% of the mean size). Their spread doesn't show this error, and how it's shared among the steps is unknown.", "That check is of clean faces. Among spectators only two values were checked, water's binding among O on Ru and CO's barrier to burning among O on Rh (with 0.44 of a layer, against the measured 0.5), and the mean absolute error was 0.18 eV (20% of the mean size) in rev-vdW-DF2, 0.33 (37%) in r²SCAN+rVV10, 0.18 (21%) in optB88-vdW and 0.27 (30%) in RPBE. These are too few for a pass.", "A lower arrangement may exist. A fragment that is no step's reactant has seldom had such a start.", "Of 161 random states and tops on covered faces, a search twice as long from another seed found one lower by over 0.1 eV for 29 (18%), by 1.12 eV at most, and only a higher one for 25. It found one for 1 of the 2 that had none.", "In 14 random cases with no spin in the narrower cells, VASP's r²SCAN+rVV10 gave the saddles' heights over their two ends within 0.008 eV of this program's on average (1.0% of their mean size), and 0.04 eV at worst."], "search": "The learned potential PET-MAD relaxed 56 starts, and then 32 changes to the lowest. The starts brought the free molecule down onto the layer or into a hole in it, or took its poses from the clean face, so a lower form may lie behind a barrier. Another learned potential relaxed the lowest again. DFT relaxed 5 of the proposed structures.", "reaction": "Ir(C2H4)2Cp(g) → Ir(C2H4)2(Cp)*", "its_energy_eV": {"covered": {"rev-vdW-DF2": -1.0, "r²SCAN+rVV10": -1.23, "optB88-vdW": -1.22, "RPBE": 0.43, "range": "1.66 eV, 171% of their mean size (0.23 eV without RPBE)", "signs": "differ, but only by RPBE's"}, "clean": {"rev-vdW-DF2": -1.07, "r²SCAN+rVV10": -1.4, "optB88-vdW": -1.12, "RPBE": 0.33}}, "rise_from_the_clean_face_eV": {"rev-vdW-DF2": 0.07, "r²SCAN+rVV10": 0.17, "optB88-vdW": -0.1, "RPBE": 0.1, "range": "0.27 eV, 245% of their mean size (0.27 eV without RPBE)", "signs": "differ"}, "in_rev-vdW-DF2": {"bonded": "no bond to the slab", "bonded_on_the_clean_face": "C to 1 Ir", "bonds_to_the_slab_Å": "none, and the nearest contact is 2.69 Å", "own_bonds_Å": {"Ir1–C2": 2.12, "Ir1–C5": 2.12, "C2–C5": 1.44, "Ir1–C8": 2.12, "Ir1–C11": 2.12, "C8–C11": 1.44, "Ir1–C14": 2.3, "Ir1–C16": 2.28, "C14–C16": 1.42, "Ir1–C18": 2.22, "C16–C18": 1.44, "Ir1–C20": 2.23, "C18–C20": 1.44, "Ir1–C22": 2.23, "C14–C22": 1.44, "C20–C22": 1.44}, "bader_charge_e": -0.03, "bader_charges_e": {"Ir1": 0.59, "C2": -0.1, "C5": -0.12, "C8": -0.11, "C11": -0.12, "C14": -0.1, "C16": -0.1, "C18": -0.12, "C20": -0.09, "C22": -0.12}, "work_function_eV": {"the_layer_alone": 4.04, "with_it": 4.0}, "wavenumbers_cm-1": "22 25 32 40 61 63 77 81 153 163 240 249 302 328 338 454 461 526 542 581 583 769 774 779 796 802 807 811 812 832 870 883 889 893 941 960 969 978 984 993 1033 1035 1096 1150 1160 1167 1169 1233 1323 1336 1384 1402 1405 1413 1450 1463 2941 2954 2990 3002 3020 3021 3060 3062 3068 3075 3126 3128 3155", "to_the_nearest_spectators_Å": ["H7–H(l) 2.49", "C11–H(l) 2.87", "C5–H(l) 2.93"], "structure_Å": "Ir1 0.00 0.00 4.17; C2 -1.27 1.62 4.65; H3 -0.74 2.56 4.86; H4 -2.02 1.37 5.40; C5 -1.47 1.24 3.28; H6 -1.10 1.88 2.46; H7 -2.35 0.65 2.99; C8 1.62 1.27 4.70; H9 1.33 2.16 5.27; H10 2.44 0.71 5.15; C11 1.45 1.25 3.27; H12 2.14 0.69 2.64; H13 1.03 2.13 2.76; C14 0.57 -2.11 3.44; H15 1.19 -2.27 2.55; C16 -0.85 -2.00 3.44; H17 -1.49 -2.06 2.56; C18 -1.27 -1.71 4.79; H19 -2.30 -1.60 5.13; C20 -0.10 -1.68 5.63; H21 -0.09 -1.55 6.71; C22 1.04 -1.88 4.77; H23 2.08 -1.90 5.09; H(l) -4.74 1.01 2.42; H(l) 3.33 3.24 2.42; H(l) -3.44 3.23 2.42"}, "notes": ["Ir(C2H4)2(Cp)* is bound differently on the clean face (C to 1 Ir), so the two faces' values are of unlike states."], "run_times": ["a search for a fragment's layers with the learned potential PET-MAD (230 atoms): 4,885 s on 16 vCPUs (AMD EPYC).", "anneals by molecular dynamics, and relaxations with a learned potential, and not DFT (180 atoms): 146 s on one shared H100.", "relaxations with a learned potential, and not DFT, 2 runs (180 to 203 atoms): 1 to 2 s each on one shared H100.", "rev-vdW-DF2 relaxation of a slab in our DFT code, 9 runs (180 to 203 atoms): 257 to 3,690 s each on 16 vCPUs (AMD EPYC, Intel Xeon).", "a run of our DFT code that needed more memory, 2 runs (180 atoms): 338 to 435 s each on 16 vCPUs (AMD EPYC).", "rev-vdW-DF2 single point on a slab in our DFT code, with a search for lower electronic states, 3 runs (180 to 203 atoms): 852 to 5,528 s each on 32 vCPUs (AMD EPYC, Intel Xeon).", "a search for a fragment's poses with the learned potential PET-MAD (173 atoms): 1,392 s on 16 vCPUs (AMD EPYC).", "a search for a fragment's poses among spectators with the learned potential PET-MAD (203 atoms): 697 s on 16 vCPUs (AMD EPYC).", "r²SCAN+rVV10 single point on a slab in our DFT code, with a search for lower electronic states (180 atoms): 1,523 s on 16 vCPUs (Intel Xeon).", "optB88-vdW single point on a slab in our DFT code, with a search for lower electronic states (180 atoms): 271 s on 16 vCPUs (AMD EPYC).", "RPBE single point on a slab in our DFT code, with a search for lower electronic states (180 atoms): 301 s on 16 vCPUs (AMD EPYC).", "rev-vdW-DF2 single point on a slab in our DFT code, with a search for lower electronic states (180 atoms): 192 s on 16 vCPUs (Intel Xeon).", "rev-vdW-DF2 force constants of an adsorbate by finite differences in our DFT code, 4 runs (203 atoms): 2,155 to 6,941 s each on 16 vCPUs (AMD EPYC, Intel Xeon).", "r²SCAN+rVV10 single point on a slab in our DFT code, with a search for lower electronic states (203 atoms): 428 s on 32 vCPUs (AMD EPYC).", "optB88-vdW single point on a slab in our DFT code, with a search for lower electronic states (203 atoms): 196 s on 32 vCPUs (AMD EPYC).", "RPBE single point on a slab in our DFT code, with a search for lower electronic states (203 atoms): 219 s on 32 vCPUs (AMD EPYC)."]}